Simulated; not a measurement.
{"formula": "Cs2InPuBr6", "space_group": "P2_1/c", "property": "orbital make-up of the electronic states", "method": {"name": "r²SCAN+U (U = 1 eV on Pu), with Löwdin's projections of the states", "program": "dft", "known_error": "We haven't tested it with a U on an f shell, and without a U another choice of orbitals often changes a share by 10 to 60% of itself, and typically moves a centre by 0.1 eV, or by 0.3 for an early metal's d and 0.7 for a metal's p."}, "notes": ["The DFT code projects the states on free atoms' orbitals, made orthogonal by Löwdin's method, and our own script averages over energy, so counts and shares are approximate.", "A shell's centre is the mean energy of the middle 80% of its filled states, over all its element's atoms, and its marks are the means around their 10% and 90% points. Its count includes its share of the bonds, so a formally empty shell has one too.", "Energies are from the valence-band top, and states are counted down to −12 eV, or −17 for Cs 5p, In 5s, In 5p, Pu 6d and Br 4p. A shell may have gaps between its marks, so its centre is a mean and needn't be a level. Weight in a distant band can pull a mark far out, and the centre too.", "The U lowers the filled states of the shell that it acts on and raises the empty ones, so these figures depend on its size.", "In reality the 5f states of Pu are much changed by spin–orbit coupling and by correlation, which are left out, so their figures are only a rough guide.", "The shares of the highest filled and the lowest empty state are means over any states that are degenerate with them. Those within 0.3 eV can differ, since a flatter band nearby can outweigh that state.", "The rest of the states lies in shells that aren't named, such as most elements' outer s, or in no orbital, as between the atoms. Most metals' empty p shells aren't projected on, so their neighbours' counts and shares take in part of that weight.", "The empty d shell of Cs isn't projected on, so the other atoms' shares take in part of that weight.", "The d shell of Pu is wide enough to take in part of the neighbours' states, so its weight in the filled states can be too high.", "These states are calculated without spin–orbit coupling, which would split Br 4p, Cs 5p and In 5p.", "The remaining notes are on the crystal's structure and ground state.", "r²SCAN+U can choose the wrong magnetic order, or give one to a crystal that really has none."], "caution": "The crystal's structure or ground state is in some doubt; see the notes after the results.", "structure": {"cell": {"a": 8.06, "b": 8.698, "c": 14.261, "beta": 123.56}, "sites": [["Cs", "4e", 0.2249, 0.073, 0.7515], ["In", "2a", 0, 0, 0], ["Pu", "2d", 0.5, 0, 0.5], ["Br", "4e", 0.1642, 0.1802, 0.4606], ["Br", "4e", 0.284, 0.7167, 0.4602], ["Br", "4e", 0.3429, 0.0166, 0.2638]], "relaxed_in": "r²SCAN+U (U = 1 eV on Pu)", "starting_structure": "a calculated one from the Alexandria database"}, "values": {"filled_shells": {"Cs 5p": {"electrons_per_atom": 6.0, "centre_eV": -7.77, "lower_mark_eV": -7.8, "upper_mark_eV": -7.7}, "In 5s": {"electrons_per_atom": 1.9, "centre_eV": -2.36, "lower_mark_eV": -4.4, "upper_mark_eV": -0.2}, "In 5p": {"electrons_per_atom": 0.8, "centre_eV": null, "lower_mark_eV": null, "upper_mark_eV": -2.0}, "Pu 6d": {"electrons_per_atom": 1.9, "centre_eV": null, "lower_mark_eV": null, "upper_mark_eV": -2.1}, "Pu 5f": {"electrons_per_atom": 5.3, "centre_eV": -0.82, "lower_mark_eV": -2.2, "upper_mark_eV": -0.3}, "Br 4p": {"electrons_per_atom": 5.5, "centre_eV": -2.22, "lower_mark_eV": -3.2, "upper_mark_eV": -1.5}}, "shares_within_0.3_eV_of_the_valence_band_top_percent": {"Pu 5f": 55, "Br 4p": 23, "In 5s": 19, "Pu 6d": 1, "the rest": 2}, "shares_within_0.3_eV_of_the_conduction_band_bottom_percent": {"Pu 5f": 91, "Br 4p": 6, "In 5p": 1, "the rest": 1}, "shares_of_the_highest_filled_state_percent": {"Br 4p": 46, "In 5s": 37, "Pu 5f": 14, "the rest": 2}, "shares_of_the_lowest_empty_state_percent": {"Pu 5f": 92, "Br 4p": 5, "In 5p": 2, "the rest": 2}}, "ground_state": {"method": "r²SCAN+U", "program": "dft", "energy_above_hull_meV_per_atom": 9, "magnetic_order": "antiferromagnetic", "kind_of_order_is_decided_in_this_method": false}, "notes_on_the_results": {"notes": ["Part of In 5p lies far down, among the s bands, which pull its lower mark down to −14.3 eV, and can pull its centre too, which comes out at −4.51 eV, so neither is given as a value.", "Part of Pu 6d lies far down, among the s bands, which pull its lower mark down to −14.5 eV, and can pull its centre too, which comes out at −4.79 eV, so neither is given as a value.", "The highest energy at which Cs 5p holds most of the states is −7.70 eV, and the next band begins 3.10 eV above that.", "The remaining notes are on the crystal's structure and ground state.", "The ground state's moments on plutonium are the spins alone, without the orbital moments that spin–orbit coupling brings. The real moments on plutonium, and their order, may be quite different, or they may vanish.", "The magnetic order is undecided, since the lowest states are too close to rank with confidence. The spins lie 8.1 Å or more apart and hardly couple, so they would be paramagnetic at all but the lowest temperatures.", "The gap depends on the order: in r²SCAN+U and on the same k-points, another state, with a net moment of 5.0 μB per formula unit, has a gap that is 0.14 eV narrower.", "The electrons with a U may settle in several states, and this is the lowest that a search found in this cell."]}, "run_times": {"this_property": ["r²SCAN+U single point with density of states (40 atoms, 3×3×3 k-mesh, 175-point k-mesh for the density of states, spin-polarised): 12 min on 16 vCPUs (Intel Xeon)."]}}